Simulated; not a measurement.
{"formula": "PuPt2", "space_group": "Fd-3m", "property": "magnetic ground state among collinear orders", "method": {"name": "r²SCAN", "program": "dft", "known_error": "On compounds of Ce, Yb and the actinides in our tests, it told rightly whether a magnet has a net moment or is an antiferromagnet in 29 of 41, and gave moments to 30 of 43 that have no magnetic order."}, "notes": ["The moments are spins alone, and a site's is that within a sphere whose radius is about 0.4 of its atom's shortest bond.", "The values with spin–orbit coupling rest on a further run, with no atom moved and the spins started along c. All the others leave it out.", "The polarisation is averaged over about 0.1 eV.", "A partly filled 5f shell has several states in r²SCAN, and a calculation can end in one that is up to 0.1 eV per atom above the lowest, with another gap and another ranking of the magnetic orders. In our tests, r²SCAN's volumes for metals with moments on plutonium ran from 6% too small to 10% too large.", "The moments on plutonium are the spins alone, without the orbital moment, which opposes the spin and is usually as large or larger. The real moments on plutonium, and their order, may be quite different, and in many such metals they vanish. With five 5f electrons plutonium's real moment is about 1 μB at most, and with six it is zero, so a larger spin here doesn't mean a larger real moment.", "DFT can miss strong correlation in the 5f bands of plutonium, so the real states at the Fermi level may be quite different.", "r²SCAN can give a metal moments that are too large, or that the real one lacks, and can choose the wrong order."], "caution": "Some of these results are doubtful; see the notes after them.", "structure": {"origin_choice": 2, "cell": {"a": 7.703}, "sites": [["Pu", "8a", 0.125, 0.125, 0.125], ["Pt", "16d", 0.5, 0.5, 0.5]], "relaxed_in": "r²SCAN", "starting_structure": "a measured one from the Crystallography Open Database"}, "values": {"magnetic_order": "ferromagnetic", "kind_of_order_is_decided_in_this_method": false, "net_moment_μB_per_formula_unit": 5.22, "magnetisation_T": 1.06, "site_moments_μB": {"Pu": 5.04, "Pt": -0.1}, "spin_polarisation_at_fermi_level_percent": 52, "with_spin_orbit": {"sizes_of_spin_moments_μB": {"Pu": 4.8}, "net_spin_moment_μB_per_formula_unit": 5.03}, "without_it_on_the_same_k_points": {"sizes_of_spin_moments_μB": {"Pu": 5.05}, "net_spin_moment_μB_per_formula_unit": 5.27}, "list_of_orders_from_another_structure_or_filling": [{"order": "spins opposed in half of the Pu–Pu pairs at 3.34 Å", "energy_meV_per_magnetic_atom": -126}, {"order": "spins opposed in 1/4 of the Pu–Pu pairs at 3.34 Å", "energy_meV_per_magnetic_atom": -114}, {"order": "spins opposed in 3/4 of the Pu–Pu pairs at 3.34 Å", "energy_meV_per_magnetic_atom": -37}, {"order": "parallel spins", "energy_meV_per_magnetic_atom": 0}, {"order": "spins opposed in all of the Pu–Pu pairs at 3.34 Å", "energy_meV_per_magnetic_atom": 85}]}, "measured": ["The measured magnetic order is ferromagnetic, down to 2 K, by magnetic susceptibility and resistivity (Harvey et al., Physical Review B, 1973).", "A real order can be non-collinear, or repeat over a longer distance than any of the few arrangements that are calculated."], "ground_state": {"method": "r²SCAN", "program": "dft", "energy_above_hull_meV_per_atom": 0}, "notes_on_the_results": {"notes": ["By their coarse meshes of k-points, the list's energies can be several meV off.", "The magnetic order is undecided, since an order that lay near or below parallel spins in rougher runs has no final run on this structure. The values are for the lowest that has one.", "This is the lowest state found from five collinear starts. The list's distances and energies, per Pu, are from rougher runs with fewer k-points, on the structure to which parallel spins first relaxed. With the two compared states relaxed and with the full k-points, the best other state lies 33 meV per Pu higher.", "Parallel spins gain 161 meV per Pu by a distortion that changes the crystal's symmetry, to which an opposed order led. Much of that gain may come from another filling of the f orbitals, and not from the atoms' moves.", "A distortion to a lower symmetry strains the crystal by up to 0.5% and shifts atoms by up to 0.03 Å, which is averaged out in the structure that is given.", "Another order, which lay 37 meV per Pu below parallel spins in the rougher runs, has no final run on this state's structure. So their lead may be smaller.", "The list is from before parallel spins gained 161 meV per Pu, so its differences hold much of that gain, and aren't couplings of the spins."]}}